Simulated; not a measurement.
{"series": "Wet etching by water, with 1 further water molecule: In(OH)₂(H₂O) bound to an element of group V", "what_changes": "the group that leaves", "about": "These values are gathered from the members' own records, and the series may have further members that aren't given here. A pair of members is compared in the methods that have both. The methods disagree on it if two put it in opposite orders, each by more than any stated margin, and it's otherwise too close to tell if one is within that margin. Signs are counted likewise. A percentage is null where the mean size is within the margin. Agreement between methods doesn't show that they're right.", "quantities": [{"quantity": "the free-energy barrier at 25 °C, in kJ/mol, as the largest rise from the separate reactants, their complex or an intermediate", "methods_and_checks": ["Each cluster is a free molecule, whose name gives the bond that breaks after a dash, or as atoms 1 and 2 of its SMILES, and one step's rate isn't a film's etch rate. The functionals' values are def2-TZVPD single points by PySCF 2.15.1, in SMD water unless another continuum is named, on B3LYP-D4's structures, which a learned potential proposed, and with B3LYP-D4's vibrations. Any CCSD(T) is Psi4 1.11's DLPNO, with MP2's correction to the basis limit and ωB97M-V's solvation. The separate reactants are the cluster alone, and the etchant with its waters, each at 1 mol/L but for water, which is pure. Every method's barrier is along the path whose top is the lowest found by ωB97M-V, though it may start from a minimum beside that path, and every method's highest free energy is on that same path, which needn't be the lowest by the other methods. These calculations missed their check against measurements. ωB97M-V's barriers are 13 kJ/mol (17%) off on average for molecules in water, and order 49 of 53 clearly different pairs rightly, but its differences are about as far off as the measured ones are large. Against films' etch rates it's 27 kJ/mol (30%) off for Si, Ge and their compounds, and 44 (54%) too low for metals' oxides. It orders only 24 of 35 clear pairs of films rightly, and wrongly makes nitride faster than silica in dilute HF, and Ge slower than Si in H₂O₂.", "A metal starts with at most four neighbours here, fewer than it has in many solids, and so may react far more easily than its film. Its levels include its uptake of water, which is taken to be fast, so they aren't like for like with a nonmetal's. It can take up only the case's own few waters, which it shares with any second metal, so it may still have too few."], "members": [{"member": "In(OH)₂(H₂O)–PH₂", "note": "Hydrolysis.", "ωB97M-V": 98.9, "PBE0-D3(BJ)": 81.6, "r²SCAN-D4": 79.2, "LC-ωPBE-D3(BJ)": 82.4, "CCSD(T)": 103.9, "ωB97M-V in C-PCM": 98.9}, {"member": "In(OH)₂(H₂O)–AsH₂", "note": "Hydrolysis. Its record lists a doubt.", "ωB97M-V": 104.8, "PBE0-D3(BJ)": 95.0, "r²SCAN-D4": 93.9, "LC-ωPBE-D3(BJ)": 87.2, "CCSD(T)": 113.8, "ωB97M-V in C-PCM": 120.6}], "agreement": {"margin": 4.0, "all methods": {"on_each_member's_sign": {"agree": 2, "disagree": 0}, "on_each_pair's_order": {"agree": 1, "disagree": 0}}, "PBE0-D3(BJ) against ωB97M-V": {"on_each_member's_sign": {"agree": 2, "disagree": 0}, "on_each_pair's_order": {"agree": 1, "disagree": 0}, "mean_difference": -13.6, "mean_absolute_difference_as_percent_of_the_mean_size": 13.3, "mean_absolute_difference_in_changes_between_members_as_percent_of_their_mean_size": 127.1}, "r²SCAN-D4 against ωB97M-V": {"on_each_member's_sign": {"agree": 2, "disagree": 0}, "on_each_pair's_order": {"agree": 1, "disagree": 0}, "mean_difference": -15.3, "mean_absolute_difference_as_percent_of_the_mean_size": 15.0, "mean_absolute_difference_in_changes_between_members_as_percent_of_their_mean_size": 149.2}, "LC-ωPBE-D3(BJ) against ωB97M-V": {"on_each_member's_sign": {"agree": 2, "disagree": 0}, "on_each_pair's_order": {"agree": 1, "disagree": 0}, "mean_difference": -17.0, "mean_absolute_difference_as_percent_of_the_mean_size": 16.7, "mean_absolute_difference_in_changes_between_members_as_percent_of_their_mean_size": 18.6}, "CCSD(T) against ωB97M-V": {"on_each_member's_sign": {"agree": 2, "disagree": 0}, "on_each_pair's_order": {"agree": 1, "disagree": 0}, "mean_difference": 7.0, "mean_absolute_difference_as_percent_of_the_mean_size": 6.9, "mean_absolute_difference_in_changes_between_members_as_percent_of_their_mean_size": 67.8}, "ωB97M-V in C-PCM against ωB97M-V": {"on_each_member's_sign": {"agree": 2, "disagree": 0}, "on_each_pair's_order": {"agree": 1, "disagree": 0}, "mean_difference": 7.9, "mean_absolute_difference_as_percent_of_the_mean_size": 7.8, "mean_absolute_difference_in_changes_between_members_as_percent_of_their_mean_size": 267.8}}}, {"quantity": "the path's highest free energy above the separate reactants at 25 °C, in kJ/mol", "methods_and_checks": ["Each cluster is a free molecule, whose name gives the bond that breaks after a dash, or as atoms 1 and 2 of its SMILES, and one step's rate isn't a film's etch rate. The functionals' values are def2-TZVPD single points by PySCF 2.15.1, in SMD water unless another continuum is named, on B3LYP-D4's structures, which a learned potential proposed, and with B3LYP-D4's vibrations. Any CCSD(T) is Psi4 1.11's DLPNO, with MP2's correction to the basis limit and ωB97M-V's solvation. The separate reactants are the cluster alone, and the etchant with its waters, each at 1 mol/L but for water, which is pure. Every method's barrier is along the path whose top is the lowest found by ωB97M-V, though it may start from a minimum beside that path, and every method's highest free energy is on that same path, which needn't be the lowest by the other methods. These calculations missed their check against measurements. ωB97M-V's barriers are 13 kJ/mol (17%) off on average for molecules in water, and order 49 of 53 clearly different pairs rightly, but its differences are about as far off as the measured ones are large. Against films' etch rates it's 27 kJ/mol (30%) off for Si, Ge and their compounds, and 44 (54%) too low for metals' oxides. It orders only 24 of 35 clear pairs of films rightly, and wrongly makes nitride faster than silica in dilute HF, and Ge slower than Si in H₂O₂.", "A metal starts with at most four neighbours here, fewer than it has in many solids, and so may react far more easily than its film. Its levels include its uptake of water, which is taken to be fast, so they aren't like for like with a nonmetal's. It can take up only the case's own few waters, which it shares with any second metal, so it may still have too few."], "members": [{"member": "In(OH)₂(H₂O)–PH₂", "ωB97M-V": 98.9, "PBE0-D3(BJ)": 79.3, "r²SCAN-D4": 74.0, "LC-ωPBE-D3(BJ)": 82.4, "CCSD(T)": 103.9, "ωB97M-V in C-PCM": 93.5}, {"member": "In(OH)₂(H₂O)–AsH₂", "ωB97M-V": 104.8, "PBE0-D3(BJ)": 87.6, "r²SCAN-D4": 83.6, "LC-ωPBE-D3(BJ)": 87.2, "CCSD(T)": 113.8, "ωB97M-V in C-PCM": 110.1}], "agreement": {"margin": 4.0, "all methods": {"on_each_member's_sign": {"agree": 2, "disagree": 0}, "on_each_pair's_order": {"agree": 1, "disagree": 0}}, "PBE0-D3(BJ) against ωB97M-V": {"on_each_member's_sign": {"agree": 2, "disagree": 0}, "on_each_pair's_order": {"agree": 1, "disagree": 0}, "mean_difference": -18.4, "mean_absolute_difference_as_percent_of_the_mean_size": 18.1, "mean_absolute_difference_in_changes_between_members_as_percent_of_their_mean_size": 40.7}, "r²SCAN-D4 against ωB97M-V": {"on_each_member's_sign": {"agree": 2, "disagree": 0}, "on_each_pair's_order": {"agree": 1, "disagree": 0}, "mean_difference": -23.1, "mean_absolute_difference_as_percent_of_the_mean_size": 22.6, "mean_absolute_difference_in_changes_between_members_as_percent_of_their_mean_size": 62.7}, "LC-ωPBE-D3(BJ) against ωB97M-V": {"on_each_member's_sign": {"agree": 2, "disagree": 0}, "on_each_pair's_order": {"agree": 1, "disagree": 0}, "mean_difference": -17.0, "mean_absolute_difference_as_percent_of_the_mean_size": 16.7, "mean_absolute_difference_in_changes_between_members_as_percent_of_their_mean_size": 18.6}, "CCSD(T) against ωB97M-V": {"on_each_member's_sign": {"agree": 2, "disagree": 0}, "on_each_pair's_order": {"agree": 1, "disagree": 0}, "mean_difference": 7.0, "mean_absolute_difference_as_percent_of_the_mean_size": 6.9, "mean_absolute_difference_in_changes_between_members_as_percent_of_their_mean_size": 67.8}, "ωB97M-V in C-PCM against ωB97M-V": {"on_each_member's_sign": {"agree": 2, "disagree": 0}, "on_each_pair's_order": {"agree": 1, "disagree": 0}, "mean_difference": -0.05, "mean_absolute_difference_as_percent_of_the_mean_size": 5.3, "mean_absolute_difference_in_changes_between_members_as_percent_of_their_mean_size": 181.4}}}, {"quantity": "the free energy of the whole reaction with the neutral reagent, between separate molecules with no explicit water at 25 °C, in kJ/mol", "methods_and_checks": ["Each cluster is a free molecule, whose name gives the bond that breaks after a dash, or as atoms 1 and 2 of its SMILES, and one step's rate isn't a film's etch rate. The functionals' values are def2-TZVPD single points by PySCF 2.15.1, in SMD water unless another continuum is named, on B3LYP-D4's structures, which a learned potential proposed, and with B3LYP-D4's vibrations. Any CCSD(T) is Psi4 1.11's DLPNO, with MP2's correction to the basis limit and ωB97M-V's solvation. The separate reactants are the cluster alone, and the etchant with its waters, each at 1 mol/L but for water, which is pure.", "Against eight measured equilibria, ωB97M-V's net reactions are 28 kJ/mol (109%) too favourable for the four in which HF replaces a borate's OH, and 6 (47%) off on average for the rest."], "members": [{"member": "In(OH)₂(H₂O)–PH₂", "ωB97M-V": 22.1, "PBE0-D3(BJ)": 33.1, "r²SCAN-D4": 24.9, "LC-ωPBE-D3(BJ)": 20.2, "CCSD(T)": 21.9, "ωB97M-V in C-PCM": 24.3}, {"member": "In(OH)₂(H₂O)–AsH₂", "ωB97M-V": 39.3, "PBE0-D3(BJ)": 50.1, "r²SCAN-D4": 41.3, "LC-ωPBE-D3(BJ)": 35.0, "CCSD(T)": 39.5, "ωB97M-V in C-PCM": 41.1}], "agreement": {"margin": 4.0, "all methods": {"on_each_member's_sign": {"agree": 2, "disagree": 0}, "on_each_pair's_order": {"agree": 1, "disagree": 0}}, "PBE0-D3(BJ) against ωB97M-V": {"on_each_member's_sign": {"agree": 2, "disagree": 0}, "on_each_pair's_order": {"agree": 1, "disagree": 0}, "mean_difference": 10.9, "mean_absolute_difference_as_percent_of_the_mean_size": 35.5, "mean_absolute_difference_in_changes_between_members_as_percent_of_their_mean_size": 1.2}, "r²SCAN-D4 against ωB97M-V": {"on_each_member's_sign": {"agree": 2, "disagree": 0}, "on_each_pair's_order": {"agree": 1, "disagree": 0}, "mean_difference": 2.4, "mean_absolute_difference_as_percent_of_the_mean_size": 7.8, "mean_absolute_difference_in_changes_between_members_as_percent_of_their_mean_size": 4.7}, "LC-ωPBE-D3(BJ) against ωB97M-V": {"on_each_member's_sign": {"agree": 2, "disagree": 0}, "on_each_pair's_order": {"agree": 1, "disagree": 0}, "mean_difference": -3.1, "mean_absolute_difference_as_percent_of_the_mean_size": 10.1, "mean_absolute_difference_in_changes_between_members_as_percent_of_their_mean_size": 14.0}, "CCSD(T) against ωB97M-V": {"on_each_member's_sign": {"agree": 2, "disagree": 0}, "on_each_pair's_order": {"agree": 1, "disagree": 0}, "mean_difference": 0.0, "mean_absolute_difference_as_percent_of_the_mean_size": 0.7, "mean_absolute_difference_in_changes_between_members_as_percent_of_their_mean_size": 2.3}, "ωB97M-V in C-PCM against ωB97M-V": {"on_each_member's_sign": {"agree": 2, "disagree": 0}, "on_each_pair's_order": {"agree": 1, "disagree": 0}, "mean_difference": 2.0, "mean_absolute_difference_as_percent_of_the_mean_size": 6.5, "mean_absolute_difference_in_changes_between_members_as_percent_of_their_mean_size": 2.3}}}]}